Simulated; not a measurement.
{"formula": "Sn3O2F2", "space_group": "Pnma", "property": "orbital make-up of the electronic states", "method": {"name": "r²SCAN+rVV10, with Löwdin's projections of the states", "program": "our DFT code", "known_error": "In our tests on 61 crystals, our DFT code and VASP agreed within 0.05 eV on a centre and 1 point on a share nine times in ten, but another choice of orbitals often changes a share by 10 to 60% of itself, and typically moves a centre by 0.1 eV, or by 0.3 for an early metal's d and 0.7 for a metal's p."}, "notes": ["Our DFT code projects the states on free atoms' orbitals, made orthogonal by Löwdin's method, and our own script averages over energy, so counts and shares are approximate.", "A shell's centre is the mean energy of the middle 80% of its filled states, over all its element's atoms, and its marks are the means around their 10% and 90% points. Its count includes its share of the bonds, so a formally empty shell has one too.", "What a shell has below the lowest energy that is counted, as in the 2s bands of N, O and F, is left out, so its count can be short.", "Energies are from the valence-band top, and states are counted down to −12 eV, or −17 for Sn 5s. A shell may have gaps between its marks, so its centre is a mean and needn't be a level. Weight in a distant band can pull a mark far out, and the centre too.", "The shares of the highest filled and the lowest empty state are means over any states that are degenerate with them. Those within 0.3 eV can differ, since a flatter band nearby can outweigh that state.", "The rest of the states lies in shells that aren't named, such as most elements' outer s, or in no orbital, as between the atoms.", "These states are calculated without spin–orbit coupling, which would split Sn 5p.", "The remaining notes are on the crystal's structure and ground state.", "The gap in r²SCAN+rVV10 is typically 20 to 30% too narrow, by our tests."], "structure": {"cell": {"a": 15.859, "b": 5.469, "c": 6.443}, "sites": [["Sn", "4c", 0.0272, 0.25, 0.1712], ["Sn", "4c", 0.1063, 0.25, 0.6788], ["Sn", "4c", 0.3262, 0.25, 0.5497], ["O", "8d", 0.0812, 0.5, 0.9292], ["F", "4c", 0.276, 0.25, 0.2597], ["F", "4c", 0.4749, 0.25, 0.831]], "relaxed_in": "r²SCAN+rVV10", "starting_structure": "a calculated one from the Alexandria database"}, "values": {"filled_shells": {"Sn 5s": {"electrons_per_atom": 1.6, "centre_eV": -4.56, "lower_mark_eV": -7.9, "upper_mark_eV": -0.5}, "Sn 5p": {"electrons_per_atom": 1.1, "centre_eV": -3.53, "lower_mark_eV": -6.0, "upper_mark_eV": -0.8}, "O 2p": {"electrons_per_atom": 5.0, "centre_eV": -4.46, "lower_mark_eV": -7.6, "upper_mark_eV": -1.8}, "F 2p": {"electrons_per_atom": 5.6, "centre_eV": -4.31, "lower_mark_eV": -6.2, "upper_mark_eV": -3.0}}, "shares_within_0.3_eV_of_the_valence_band_top_percent": {"Sn 5s": 44, "O 2p": 33, "Sn 5p": 18, "F 2p": 3, "the rest": 2}, "shares_within_0.3_eV_of_the_conduction_band_bottom_percent": {"Sn 5p": 73, "O 2p": 8, "Sn 5s": 4, "F 2p": 3, "the rest": 12}, "shares_of_the_highest_filled_state_percent": {"Sn 5s": 44, "O 2p": 37, "Sn 5p": 16, "F 2p": 2, "the rest": 1}, "shares_of_the_lowest_empty_state_percent": {"Sn 5p": 73, "O 2p": 14, "F 2p": 1, "Sn 5s": 1, "the rest": 11}}, "ground_state": {"method": "r²SCAN+rVV10", "program": "our DFT code", "energy_above_hull_meV_per_atom": 110, "magnetic_order": "none"}, "notes_on_the_results": {"notes": ["The remaining notes are on the crystal's structure and ground state.", "Another structure of this formula, one from the Materials Project in space group Pnma too but with its atoms arranged differently, lies 25 meV per atom below the crystal."]}, "run_times": {"this_property": ["Our DFT code, r²SCAN+rVV10 single point with density of states (28 atoms, 60 k-points, 360-point k-mesh for the density of states): 1.7 min on 16 vCPUs (Intel Xeon)."]}}